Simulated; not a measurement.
{"formula": "ZnAl2S4", "space_group": "Pm", "property": "Bader charges", "method": {"name": "r²SCAN, with Bader's analysis of the density", "program": "our DFT code", "known_error": "In our tests on over 100 crystals, our DFT code's and VASP's mean charges of an element differed by 0.01 e in the median, and by about 0.3 e at most, in perchlorates, where our DFT code's match a calculation with all the electrons."}, "notes": ["Sites are numbered by element in the order of the structure's list, and are given only where an element's atoms differ by 0.05 e or more.", "A Bader charge is not an oxidation state: in a salt it's usually smaller, and in an alloy it also counts how the atoms share the space.", "Our own script averages the atoms' charges, and gives any maximum of the density on a bond between two like atoms of a non-metal or metalloid to those atoms.", "The remaining notes are on the crystal's structure and ground state.", "The gap in r²SCAN is typically 20 to 30% too narrow, by our tests."], "structure": {"cell": {"a": 6.11, "b": 3.658, "c": 6.55, "beta": 90.26}, "sites": [["Zn", "1a", 0, 0, 0], ["Al", "1b", 0.011, 0.5, 0.4834], ["Al", "1b", 0.4666, 0.5, 0.8045], ["S", "1a", 0.3791, 0, 0.9956], ["S", "1a", 0.8598, 0, 0.3278], ["S", "1b", 0.3672, 0.5, 0.487], ["S", "1b", 0.8548, 0.5, 0.8112]], "relaxed_in": "r²SCAN", "starting_structure": "a calculated one from the Materials Project"}, "values": {"mean_charges_e": {"Zn": 0.96, "Al": 2.34, "S": -1.41}, "charges_of_unlike_sites_e": {"S1": -1.39, "S2": -1.38, "S3": -1.52, "S4": -1.35}, "mean_basin_volumes_Å3": {"Zn": 13.0, "Al": 5.3, "S": 30.7}}, "ground_state": {"method": "r²SCAN", "program": "our DFT code", "energy_above_hull_meV_per_atom": 65, "magnetic_order": "none"}, "notes_on_the_results": {"notes": ["The remaining notes are on the crystal's structure and ground state.", "The crystal lies 65 meV per atom above another structure of this formula, a measured one (COD 2310489) in space group Fd-3m."]}, "run_times": {"this_property": ["Our DFT code, r²SCAN single point with Bader charges (7 atoms, 240 k-points): 29 s on 4 vCPUs (Intel Xeon)."]}}